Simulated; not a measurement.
{"formula": "CaAu2F12", "space_group": "P-4m2", "property": "spin–orbit splittings at the band edges", "method": {"name": "r²SCAN with spin–orbit coupling", "program": "dft", "known_error": "In our tests on 11 semiconductors with no atom heavier than tellurium, r²SCAN's split-off energies were typically 5% under the measured ones (in Carrier and Wei, arXiv:cond-mat/0403409), while its gaps are usually too narrow, and its spin splittings have had only one test against measurement (Sakano et al., arXiv:1205.3005)."}, "notes": ["The bands, and so the gap, were made self-consistent with spin–orbit coupling, with no atom moved.", "The remaining notes are on the crystal's structure and ground state.", "A crystal with this formula and space group has been made, but this one began from another, predicted structure, and needn't have the same arrangement of atoms.", "A real form can lie above another if it is made at high pressure or temperature. DFT can also misrank two forms, as r²SCAN puts rutile above anatase, and hcp Co above bcc.", "In our tests on compounds of Rh, Ir, Pd, Pt or Au with oxygen or a halogen, the gap in r²SCAN+rVV10 was typically 30 to 50% narrower than HSE06's, which may itself be too wide."], "caution": "The crystal's structure or ground state is in some doubt; see the notes after the results.", "values": {"r²SCAN_gap_without_the_coupling_eV": 2.18, "r²SCAN_gap_with_the_coupling_eV": 2.09, "valence_top_at": "Γ", "conduction_bottom_at": "M", "valence_spin_splitting_meV": 0, "valence_spin_splitting_coefficient_α_eV_Å": "under 0.05", "conduction_spin_splitting_meV": 0, "conduction_spin_splitting_coefficient_α_eV_Å": "under 0.05"}, "structure": {"cell": {"a": 6.014, "c": 6.465}, "sites": [["Ca", "1a", 0, 0, 0], ["Au", "2g", 0, 0.5, 0.2391], ["F", "2g", 0, 0.5, -0.0564], ["F", "2g", 0, 0.5, 0.5316], ["F", "8l", 0.2579, 0.2066, 0.7718]], "relaxed_in": "r²SCAN+rVV10", "starting_structure": "a calculated one from the Open Quantum Materials Database"}, "ground_state": {"method": "r²SCAN+rVV10", "program": "dft", "energy_above_hull_meV_per_atom": 34, "magnetic_order": "none"}, "notes_on_the_results": {"notes": ["Without the coupling, neither edge is a threefold level that lies clear of the other bands, so no split-off energy is given.", "Spins at the valence edge: the band's two branches lie within 1 meV of each other. Near Γ they have no splitting that is linear in k, or one with a coefficient under 0.05 eV Å. The fit gives about 0.022, which is too small to be resolved here.", "Spins at the conduction edge: the band's two branches lie within 1 meV of each other. Near M they have no splitting that is linear in k, or one with a coefficient under 0.05 eV Å.", "The remaining notes are on the crystal's structure and ground state.", "The crystal's relaxation moved far from the starting structure.", "The crystal lies 34 meV per atom above another structure of this formula, one built by analogy in space group C2."]}, "run_times": {"this_property": ["r²SCAN single point, 2 runs (15 atoms): 9 s (36 k-points) and 17 s (144 k-points) on 4 vCPUs (AMD EPYC).", "r²SCAN single point with band energies, 2 runs (15 atoms, 36 k-points): 21 s (bands at 27 k-points) and 30 s (bands at 54 k-points) on 4 vCPUs (AMD EPYC).", "r²SCAN+SOC single point with band energies (15 atoms, 36 k-points, with a search for the band edges over many further k-points): 33 s on 16 vCPUs (AMD EPYC).", "Together these used 14 vCPU-minutes."]}}